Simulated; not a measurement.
{"formula": "SrCaCu2As2", "space_group": "P-3m1", "property": "surface energy and band edges", "of": {"face": "(0 0 0 1)", "termination": "half a plane of Sr, with CuAs at 2.17 Å beneath it as cut"}, "method": {"name": "r²SCAN on a slab, with HSE06 for the band edges that are marked so", "program": "dft", "known_error": "In our tests on ten faces, ionisation energies were on average 0.4 eV off in HSE06 and 0.8 in r²SCAN, and up to 1.1 and 1.7 too low (MgO), and seven faces' affinities 0.3 and 0.4 eV off on average, and up to 0.9 and 1.2; the surface energy is untested."}, "notes": ["The band edges given are the crystal's own.", "The surface stress is rough: in our test on one face of a metal, it went from 0.8 to 1.9 N/m with the mesh and the thickness.", "The cut leaves half of one plane on each side, and a face that ends in a whole plane can have very different values.", "The cut breaks 19.6 Sr–As (3.24 Å) bonds per nm², for the two new faces together.", "The slab is bare and stoichiometric. A learned potential (PET-OMat) chose its cut and starting positions, from which r²SCAN relaxed it, with its middle held. A reconstruction may have been missed."], "caution": "Some of these results are doubtful; see the notes after them.", "structure": {"cell": {"a": 4.203, "c": 8.244}, "sites": [["Sr", "1a", 0, 0, 0], ["Ca", "1b", 0, 0, 0.5], ["Cu", "2d", "1/3", "2/3", 0.2657], ["As", "2d", "1/3", "2/3", 0.7387]], "relaxed_in": "r²SCAN", "starting_structure": "a calculated one from the Open Quantum Materials Database", "slab": {"atoms": 36, "thickness_A": 24.7, "surface_cell": {"a": 4.2, "b": 7.28, "gamma": 90.0}}}, "values": {"surface_energy_J_per_m2": 1.09, "ionisation_energy_eV": 1.76, "electron_affinity_eV": 1.64, "ionisation_energy_hse06_eV": 1.67, "electron_affinity_hse06_eV": 1.17, "work_function_eV": 2.13, "gap_at_face_eV": 0.0, "tensile_surface_stress_averaged_over_directions_N_per_m": 0.6, "outer_atoms_move_out_from_slab_middle_A": {"Sr": -0.31}}, "ground_state": {"method": "r²SCAN", "program": "dft", "energy_above_hull_meV_per_atom": 0, "magnetic_order": "none"}, "notes_on_the_results": {"notes": ["Those differ slightly, which adds to the error of any difference between the runs, and can by itself fail a check.", "The ionisation energy lies outside the usual range, so it may be wrong.", "The face has states of its own at the Fermi level. Moments or a larger reconstruction could open a gap and lower the energy.", "In the slab's middle the Fermi level lies 0.4 eV under the crystal's gap. In a thick crystal, charge would pass between the face and the inside and bend the bands, so the ionisation energy and the affinity may be too low by about as much.", "HSE06 was run on a mesh that is coarse for a slab with no gap, so its band edges are less sure.", "Another cut of this face gives 1.09 J/m².", "The remaining notes are on the crystal's structure and ground state.", "In r²SCAN, a gap as narrow as this crystal's is often half the real one, or less."]}, "run_times": {"this_property": ["The learned potential PET-OMat, first guess at the structure, which DFT may not use (6 atoms): 11 s on 4 vCPUs (AMD EPYC).", "The learned potential PET-OMat, screening and relaxations of candidate slabs, 3 runs (at most 128 atoms): from 26 s (1 face) to 2.9 min (13 faces) on 16 vCPUs (AMD EPYC), summing to 4.1 min.", "r²SCAN relaxation in a fixed cell, 10 runs (cell with vacuum): from 20 s (24 atoms, 45 k-points, 5 steps) to 3.0 min (84 atoms, 9 k-points, 4 steps) on 16 vCPUs, summing to 12 min.", "r²SCAN single point, 8 runs: from 24 s (42 atoms, 21 k-points, cell with vacuum) to 4.0 min (42 atoms, 78 k-points, cell with vacuum) on 16 vCPUs, summing to 12 min.", "r²SCAN single point, 5 runs: from 20 s (6 atoms, 308 k-points) to 99 s (6 atoms, 1,560 k-points) on 4 vCPUs (Intel Xeon), summing to 4.3 min.", "r²SCAN single point with band energies, 2 runs (cell with vacuum): 91 s (42 atoms, 21 k-points, bands at 21 k-points) and 6.8 min (84 atoms, 16 k-points, bands at 17 k-points) on 16 vCPUs (Intel Xeon).", "r²SCAN single point with band energies (6 atoms, 196 k-points, bands at 1 k-point): 7 s on 4 vCPUs (Intel Xeon).", "HSE06 single point with band energies (6 atoms, 196 k-points, bands at 1 k-point): 31 s on 16 vCPUs (Intel Xeon).", "HSE06 single point, 2 runs (cell with vacuum): 3.3 min (30 atoms, 8 k-points) and 4.2 min (60 atoms, 4 k-points) on 16 vCPUs (Intel Xeon).", "r²SCAN single point, 4 runs (104 k-points, cell with vacuum): from 2.0 min (24 atoms) to 4.2 min (36 atoms) on 16 vCPUs (Intel Xeon), summing to 12 min.", "r²SCAN single point, 2 runs (24 atoms, 15 k-points, cell with vacuum): 57 s each on 4 vCPUs (Intel Xeon).", "HSE06 single point, 2 runs (24 atoms, 15 k-points, cell with vacuum): 9.1 to 13 min each on 16 vCPUs (Intel Xeon).", "Together these used 21 vCPU-hours.", "These runs were for 5 cuts of its faces together."]}}